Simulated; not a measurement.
{"formula": "MnTiO4", "space_group": "Cccm", "property": "electric field gradients and quadrupole couplings", "method": {"name": "r²SCAN+U (U = 1.7 eV on Mn and 1.4 eV on Ti)", "program": "dft", "known_error": "In our tests on 74 crystals, none a known magnet or with a U, 83 quadrupole couplings lay typically 10% from the measured ones, but small ones can be far off, and in four salts with nearly degenerate d orbitals Fe's Mössbauer splittings were mostly 1.6 to 3 times too large."}, "notes": ["The gradients are for atoms at rest. Vzz is the tensor's principal value of largest size. A coupling is the size of eQVzz/h, for the isotope's tabulated quadrupole moment Q (Stone, IAEA, INDC(NDS)-0833, 2021). A site's number counts its element's sites in the structure's order.", "The gradients are those of the magnetic state, whose order, uneven filling of the orbitals or slight distortion can give a site a gradient or an asymmetry that the structure's symmetry forbids. Where it makes a site's atoms differ, the largest is given. An NQR line leaves out the hyperfine field of that order, which would split it.", "The remaining notes are on the crystal's structure and ground state.", "In our tests on oxides, the gap in r²SCAN with a U missed measured ones by 0.5 eV on average, and was about as often too wide as too narrow.", "r²SCAN+U can choose the wrong magnetic order, or give one to a crystal that really has none."], "caution": "Some of these results are doubtful; see the notes after them.", "structure": {"cell": {"a": 5.385, "b": 8.671, "c": 5.618}, "sites": [["Mn", "4a", 0, 0, 0.25], ["Ti", "4e", 0.25, 0.25, 0], ["O", "8h", 0, 0.2192, 0.25], ["O", "8l", 0.2335, 0.0225, 0]], "relaxed_in": "r²SCAN+U (U = 1.7 eV on Mn and 1.4 eV on Ti)", "starting_structure": "a calculated one from the Open Quantum Materials Database"}, "values": {"sites": {"Mn": {"Vzz_1e21_V_per_m2": 1.45, "asymmetry": 0.52, "Vzz_axis": "along a", "isotope": "55Mn", "quadrupole_coupling_size_MHz": 11.6, "highest_NQR_line_MHz": 3.32}, "Ti": {"Vzz_1e21_V_per_m2": 4.51, "asymmetry": 0.64, "isotope": "49Ti", "quadrupole_coupling_size_MHz": 26.9, "highest_NQR_line_MHz": 5.51}, "O1": {"Vzz_1e21_V_per_m2": -6.26, "asymmetry": 0.86, "isotope": "17O", "quadrupole_coupling_size_MHz": 3.87, "highest_NQR_line_MHz": 1.05}, "O2": {"Vzz_1e21_V_per_m2": -5.83, "asymmetry": 0.4, "isotope": "17O", "quadrupole_coupling_size_MHz": 3.61, "highest_NQR_line_MHz": 1.05}}}, "ground_state": {"method": "r²SCAN+U", "program": "dft", "energy_above_hull_meV_per_atom": 84, "magnetic_order": "antiferromagnetic"}, "notes_on_the_results": {"notes": ["By Löwdin's projections, Mn's d orbitals hold 5.01 electrons, and dxy + dx²−y² − (dxz + dyz)/2 − dz² is +0.03, with z along the axis of Vzz. These counts move charge from anions to cations, so they compare only between sites with like neighbours, and to about 0.03 electron. A positive imbalance makes Vzz more positive, but uneven p orbitals, which aren't counted, often outweigh it.", "Where the asymmetry is near 1, Vzz's sign and axis say little.", "The remaining notes are on the crystal's structure and ground state.", "The crystal's relaxation began in space group C2/c with 12 atoms in the primitive cell, and ended within 0.03 Å of the higher symmetry of space group Cccm.", "Another structure of this formula, one from Alexandria in space group P2_1/c, lies 65 meV per atom below the crystal."]}, "run_times": {"this_property": ["r²SCAN+U single point with electric field gradients (24 atoms, 150 k-points, spin-polarised): 16 s on 16 vCPUs (AMD EPYC).", "r²SCAN+U single point (24 atoms, 150 k-points, spin-polarised): 15 s on 16 vCPUs (AMD EPYC).", "Together these used 8.3 vCPU-minutes."]}}